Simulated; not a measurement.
{"formula": "CaBiTaO6", "space_group": "P-31c", "property": "effective masses", "method": {"name": "r²SCAN without spin–orbit coupling or phonons, as the bare bands' conductivity masses, averaged over each edge's carriers at 300 K", "program": "The DFT code and BoltzTraP2 26.3.1", "known_error": "We have no test on bands as narrow as its holes', whose masses depend strongly on the functional, and whose real carriers often hop as small polarons, while in our tests the electrons' masses of 12 semiconductors were 8% off HSE06's."}, "notes": ["A carrier's mass is the harmonic mean over directions.", "The distance to the next band is the least at one k-point, among the states within 0.1 eV of the edge.", "Spin–orbit coupling on its heavy atoms can change the masses markedly.", "Coordinates of k are in the reciprocal axes of the conventional cell.", "The remaining notes are on the crystal's structure and ground state.", "The gap in r²SCAN is typically 20 to 30% too narrow, by our tests."], "structure": {"cell": {"a": 5.43, "c": 9.923}, "sites": [["Ca", "2b", 0, 0, 0], ["Bi", "2c", "1/3", "2/3", 0.25], ["Ta", "2d", "2/3", "1/3", 0.25], ["O", "12i", 0.0148, 0.3746, 0.6383]], "relaxed_in": "r²SCAN", "starting_structure": "a calculated one from the Alexandria database"}, "values": {"electron_mass_mₑ": 0.76, "electron_masses_by_direction_mₑ": {"in the ab plane": 0.52, "along c": 11}, "electron_density_of_states_mass_mₑ": 1.2, "effective_density_of_conduction_states_at_300_K_per_cm3": 3.2e+19, "conduction_bottom_at": "Γ", "distance_to_the_next_conduction_band_eV": 0.0, "hole_mass_mₑ": 5.0, "hole_masses_by_direction_mₑ": {"in the ab plane": 7.4, "along c": 3.1}, "hole_density_of_states_mass_mₑ": 11, "effective_density_of_valence_states_at_300_K_per_cm3": 8.5e+20, "valence_top_at": "near k = (0.63, −0.29, 0.4)", "distance_to_the_next_valence_band_eV": 0.0}, "ground_state": {"method": "r²SCAN", "program": "dft", "energy_above_hull_meV_per_atom": 100, "magnetic_order": "none"}, "run_times": {"this_property": ["r²SCAN single point with band energies, 2 runs (18 atoms, 48 k-points): 9 s (bands at 1 k-point) and 19 s (bands at 40 k-points) on 4 vCPUs (AMD EPYC).", "r²SCAN single point with band energies, 4 runs (18 atoms, 48 k-points): from 23 s (bands at 170 k-points) to 29 s (bands at 320 k-points) on 16 vCPUs (AMD EPYC), summing to 1.7 min.", "BoltzTraP2, band interpolation and Boltzmann transport (18 atoms, 9 bands, 414 irreducible k-points): 9 s on 4 vCPUs (AMD EPYC).", "Together these used 30 vCPU-minutes."]}}